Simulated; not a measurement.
{"formula": "Cd4Al6O12S", "space_group": "I-43m", "property": "electric field gradients and quadrupole couplings", "method": {"name": "r²SCAN", "program": "dft", "known_error": "In our tests on 74 crystals, 83 quadrupole couplings of various elements lay typically 10% from the measured ones, and within 25% four times in five, though small ones can be far off."}, "notes": ["The gradients are for atoms at rest. Vzz is the tensor's principal value of largest size. A coupling is the size of eQVzz/h, for the isotope's tabulated quadrupole moment Q (Stone, IAEA, INDC(NDS)-0833, 2021).", "The remaining notes are on the crystal's structure and ground state.", "The gap in r²SCAN is typically 20 to 30% too narrow, by our tests."], "values": {"sites": {"Cd": {"Vzz_1e21_V_per_m2": -3.84, "asymmetry": 0.0}, "Al": {"Vzz_1e21_V_per_m2": 0.35, "asymmetry": 0.0, "Vzz_axis": "along ⟨100⟩", "isotope": "27Al", "quadrupole_coupling_size_MHz": 1.25, "highest_NQR_line_MHz": 0.374}, "O": {"Vzz_1e21_V_per_m2": -4.29, "asymmetry": 0.4, "isotope": "17O", "quadrupole_coupling_size_MHz": 2.65, "highest_NQR_line_MHz": 0.774}, "S": {"Vzz_1e21_V_per_m2": 0.0}}}, "structure": {"cell": {"a": 8.843}, "sites": [["Cd", "8c", 0.1659, 0.1659, 0.1659], ["Al", "12d", 0.25, 0.5, 0], ["O", "24g", 0.1404, 0.1404, 0.4126], ["S", "2a", 0, 0, 0]], "relaxed_in": "r²SCAN", "starting_structure": "a calculated one from the Materials Project"}, "ground_state": {"method": "r²SCAN", "program": "dft", "energy_above_hull_meV_per_atom": 0, "magnetic_order": "none"}, "notes_on_the_results": {"notes": ["Among the atoms of Al, Vzz lies along 3 different directions.", "By Löwdin's projections, Al's p orbital along the axis of Vzz holds 0.39 electrons, and the two across it 0.42 each on average. These counts move charge from anions to cations, so they compare only between sites with like neighbours, and to about 0.03 electron. In our tests an imbalance of under 0.2 electron followed the gradient poorly."]}, "run_times": {"this_property": ["r²SCAN single point with electric field gradients (23 atoms, 5×5×5 k-mesh): 12 s on 4 vCPUs (AMD EPYC).", "r²SCAN single point (23 atoms, 5×5×5 k-mesh): 16 s on 4 vCPUs (AMD EPYC).", "Together these used 1.9 vCPU-minutes."]}}